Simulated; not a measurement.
{"formula": "CoRu", "space_group": "Pmma", "property": "lattice thermal conductivity", "of": {"temperature_K": 600}, "method": {"name": "the phonons' Boltzmann equation with three-phonon, four-phonon and isotope scattering but none by electrons or spins, and wave-like tunnelling between branches, on forces from r²SCAN", "program": "The DFT code, phono3py 4.13 and FourPhonon 1.3, with our own scripts for the force constants", "known_error": "In our test on six metals, against the lattice's part in published calculations that have the electrons' scattering, three came within 15% and three were about 2 to 4 times too high, and four carbides and nitrides that we checked for their high values were 4 to 9 times too high."}, "notes": ["Those differ slightly, which adds to the error of any difference between the runs, and can by itself fail a check.", "The conductivity is the ordered model's. Scattering by disorder is left out, so the disordered alloy's may be several times lower, above all where it mixes unlike masses.", "The conductivity is a mean over directions, for the perfect lattice as it is at 0 K, whether or not that survives to this temperature.", "The force constants were fitted to the forces in 90 randomly displaced supercells, without the long-range forces of Born charges, which need a gap.", "The forces are those of the antiferromagnetic state that was calculated, at 0 K. Heat that the spins carry is left out, and so is their scattering of phonons. That scattering would lower the lattice's part, above all where the spins are disordered.", "In r²SCAN the crystal has no gap, or one of under 0.1 eV. Heat that electrons carry, which is most of a good metal's, is left out, and so is their scattering of phonons. In our test, InAs, InSb and black phosphorus, whose calculated gaps are under 0.1 eV, came within 13% of their measured conductivities. Cu, TiC and θ-TaN came within 15% of the lattice's part in published calculations that have that scattering, but W was 4 times as high. Al was about 2 to 3.5 times as high as published even without it. TiN, HfN, TaC and NbC, which were checked for their high values, were 4 to 9 times as high as published lattice parts.", "The strongest bonds set the cubic forces' share, which says little of a loosely held atom.", "The carriers' medians are weighted by the heat that each mode carries, and that of the free path needn't be the product of the other two. These medians follow whichever modes still carry the heat, so more scattering can raise them.", "Branches are counted from the lowest at each wavevector.", "The phonons' mesh has 3,549 wavevectors, and a listed mode's share of the heat is that of all its equivalent wavevectors together. The modes nearest Γ also stand for the longer waves that the mesh misses, so their shares, and those of the lowest frequencies, depend on the mesh. The four-phonon rates are sampled at random, so the lifetime and share of a mode that is scattered mostly that way can be far off.", "Tunnelling between branches is in the conductivity, and is left out of the shares of the heat and of the medians. Tunnelling isn't calculated again for any figure in grains, with one isotope or without four-phonon scattering.", "The grains' walls are taken to scatter every phonon.", "The heat capacity and the diffusivity too are the vibrations' alone.", "The supercells' electrons are smeared by 0.2 eV, which weakens any anomaly that comes from the Fermi surface.", "Wavevectors q are in the reciprocal axes of the conventional cell.", "The remaining notes are on the crystal's structure and ground state.", "r²SCAN puts the magnetic metals Cr, Fe and Co too low in energy beside many of their compounds, so one that has been made can seem unstable, most of all where that element is among its competing phases.", "r²SCAN can give a metal moments that are too large, or that the real one lacks, and can choose the wrong order."], "values": {"conductivity_W_per_m_K": 9.2, "conductivity_by_axis_W_per_m_K": {"a": 12, "b": 8.2, "c": 8.1}, "isotopically_pure_conductivity_W_per_m_K": 9.6, "conductivity_in_100_nm_grains_W_per_m_K": 7.9, "lattice_thermal_diffusivity_mm2_per_s": 2.8, "isochoric_heat_capacity_MJ_per_m3_K": 3.35, "heat_carriers": {"median_free_path_nm": 8.0, "median_speed_km_per_s": 2.2, "median_lifetime_ps": 4.1, "percent_of_heat_capacity_that_carries_half_the_heat": 9.0}, "frequency_below_which_heat_is_carried_cm-1": {"50%": 149, "90%": 211}, "percent_of_heat_by_frequency_cm-1": {"0 to 50": 11, "50 to 75": 9, "75 to 100": 9, "100 to 125": 10, "125 to 150": 13, "150 to 175": 17, "175 to 200": 17, "200 to 225": 11, "over 225": 4}, "percent_of_heat_by_branch": {"1": 15, "2": 15, "3": 23, "4": 8, "5": 11, "6": 11, "7 to 12": 17}, "modes_that_carry_the_most_heat": [{"branch": 3, "at": "q = (0, 1/21, 0)", "equivalent_wavevectors": 2, "frequency_cm-1": 35, "speed_km_per_s": 5.7, "lifetime_ps": 37, "percent_of_heat": 1.2}, {"branch": 3, "at": "q = (1/13, 0, 1/13)", "equivalent_wavevectors": 4, "frequency_cm-1": 51, "speed_km_per_s": 5.9, "lifetime_ps": 17, "percent_of_heat": 1.1}, {"branch": 3, "at": "q = (0, 0, 1/13)", "equivalent_wavevectors": 2, "frequency_cm-1": 36, "speed_km_per_s": 6.2, "lifetime_ps": 28, "percent_of_heat": 1.0}, {"branch": 3, "at": "q = (1/13, 1/21, 1/13)", "equivalent_wavevectors": 8, "frequency_cm-1": 64, "speed_km_per_s": 6.0, "lifetime_ps": 9.1, "percent_of_heat": 1.0}, {"branch": 3, "at": "q = (1/13, 0, 0)", "equivalent_wavevectors": 2, "frequency_cm-1": 41, "speed_km_per_s": 6.6, "lifetime_ps": 22, "percent_of_heat": 1.0}, {"branch": 3, "at": "q = (1/13, 1/21, 0)", "equivalent_wavevectors": 4, "frequency_cm-1": 53, "speed_km_per_s": 6.1, "lifetime_ps": 12, "percent_of_heat": 0.8}, {"branch": 3, "at": "q = (0, 1/21, 1/13)", "equivalent_wavevectors": 4, "frequency_cm-1": 54, "speed_km_per_s": 6.3, "lifetime_ps": 12, "percent_of_heat": 0.8}, {"branch": 1, "at": "q = (1/13, 1/21, 1/13)", "equivalent_wavevectors": 8, "frequency_cm-1": 30, "speed_km_per_s": 3.1, "lifetime_ps": 16, "percent_of_heat": 0.5}], "heat_capacity_weighted_anharmonic_linewidth_percent_of_frequency": 1.2, "cubic_forces_at_classical_thermal_displacements_percent_of_harmonic": 20, "four_phonon_percent_of_heat_carrying_phonons_scattering": 20, "tunnelling_percent_of_conductivity": 2}, "structure": {"cell": {"a": 4.134, "b": 2.654, "c": 4.422}, "sites": [["Co", "2e", 0.25, 0, 0.1644], ["Ru", "2f", 0.25, 0.5, 0.6747]], "relaxed_in": "r²SCAN", "starting_structure": "an ordered model of a disordered alloy, made by putting other elements into a structure from the Materials Project or the Crystallography Open Database and relaxing it with the learned potential PET-OMat"}, "ground_state": {"method": "r²SCAN", "program": "dft", "energy_above_hull_meV_per_atom": 183, "magnetic_order": "antiferromagnetic"}, "notes_on_the_results": {"notes": ["The conductivity would be 33% higher without four-phonon scattering, and 4% lower in the relaxation-time approximation.", "Our own correction for the longest sound waves, which phono3py's mesh samples poorly, gives 5% of the conductivity.", "A separate calculation of its harmonic spectrum, by frozen waves, found no imaginary mode at its own wavevectors."]}, "run_times": {"this_property": ["Drawing of randomly displaced supercells: 1 s on 4 vCPUs (Intel Xeon).", "r²SCAN single point, 91 runs (spin-polarised): from 27 s (24 atoms, 60 k-points) to 3.6 min (40 atoms, 80 k-points) on 16 vCPUs (AMD EPYC), summing to 2.0 h.", "r²SCAN single point, 3 runs (spin-polarised): from 2.6 min (32 atoms, 45 k-points) to 4.8 min (40 atoms, 36 k-points) on 16 vCPUs (AMD EPYC), summing to 12 min.", "phono3py and FourPhonon, phonon Boltzmann transport with three-phonon scattering and randomly sampled four-phonon processes, after a fit of force constants to given forces (4 atoms, 3,549 three-phonon q-points): 5.9 min on 16 vCPUs (Intel Xeon).", "Together these used 36 vCPU-hours."]}}